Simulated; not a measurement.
{"formula": "CrRuSb6", "space_group": "C2/m", "property": "electric field gradients and quadrupole couplings", "method": {"name": "r²SCAN+rVV10", "program": "dft", "known_error": "In our tests on 74 crystals, none a known magnet or with a U, 83 quadrupole couplings lay typically 10% from the measured ones, but small ones can be far off, and in four salts with nearly degenerate d orbitals Fe's Mössbauer splittings were mostly 1.6 to 3 times too large."}, "notes": ["The gradients are for atoms at rest. Vzz is the tensor's principal value of largest size. A coupling is the size of eQVzz/h, for the isotope's tabulated quadrupole moment Q (Stone, IAEA, INDC(NDS)-0833, 2021). A site's number counts its element's sites in the structure's order.", "Spin–orbit coupling is left out, which can move the gradients at and beside Sb. In our tests it moved some heavy elements' by next to nothing, and Bi's in Bi₂Se₃ by over half.", "The gradients are those of the magnetic state, whose order, uneven filling of the orbitals or slight distortion can give a site a gradient or an asymmetry that the structure's symmetry forbids. Where it makes a site's atoms differ, the largest is given. An NQR line leaves out the hyperfine field of that order, which would split it.", "The remaining notes are on the crystal's structure and ground state.", "r²SCAN puts the magnetic metals Cr, Fe and Co too low in energy beside many of their compounds, so one that has been made can seem unstable, most of all where that element is among its competing phases.", "r²SCAN+rVV10 can give a metal moments that are too large, or that the real one lacks, and can choose the wrong order."], "caution": "Some of these results are doubtful; see the notes after them.", "structure": {"cell": {"a": 13.214, "b": 9.335, "c": 9.416, "beta": 134.37}, "sites": [["Cr", "4e", 0.25, 0.25, 0], ["Ru", "4f", 0.25, 0.25, 0.5], ["Sb", "4i", 0.1525, 0, 0.4868], ["Sb", "4i", 0.1519, 0, 0.7978], ["Sb", "8j", 0.0084, 0.3435, 0.1619], ["Sb", "8j", 0.1548, 0.3453, 0.6489]], "relaxed_in": "r²SCAN+rVV10", "starting_structure": "a calculated one from the Alexandria database"}, "values": {"sites": {"Cr": {"Vzz_1e21_V_per_m2": 2.26, "asymmetry": 0.26, "isotope": "53Cr", "quadrupole_coupling_size_MHz": 8.18, "highest_NQR_line_MHz": 4.14}, "Ru": {"Vzz_1e21_V_per_m2": 2.48, "asymmetry": 0.21, "isotope": "101Ru", "quadrupole_coupling_size_MHz": 27.5, "highest_NQR_line_MHz": 8.19}, "Sb1": {"Vzz_1e21_V_per_m2": -25.3, "asymmetry": 0.56, "Vzz_axis": "along b", "isotope": "121Sb", "quadrupole_coupling_size_MHz": 333, "highest_NQR_line_MHz": 94.6}, "Sb2": {"Vzz_1e21_V_per_m2": -16.1, "asymmetry": 0.92, "Vzz_axis": "along b", "isotope": "121Sb", "quadrupole_coupling_size_MHz": 212, "highest_NQR_line_MHz": 56.8}, "Sb3": {"Vzz_1e21_V_per_m2": -22.9, "asymmetry": 0.54, "Vzz_axis": "at 28° to its shortest bond (to Ru)", "isotope": "121Sb", "quadrupole_coupling_size_MHz": 301, "highest_NQR_line_MHz": 85.8}, "Sb4": {"Vzz_1e21_V_per_m2": -21.6, "asymmetry": 0.53, "Vzz_axis": "at 23° to its shortest bond (to Ru)", "isotope": "121Sb", "quadrupole_coupling_size_MHz": 284, "highest_NQR_line_MHz": 81.0}}}, "ground_state": {"method": "r²SCAN+rVV10", "program": "dft", "energy_above_hull_meV_per_atom": 55, "magnetic_order": "ferromagnetic"}, "notes_on_the_results": {"notes": ["By Löwdin's projections, Sb1's p orbital along the axis of Vzz holds 1.18 electrons, and the two across it 0.98 each on average; Sb3's p orbital along the axis of Vzz holds 1.24 electrons, and the two across it 1.03 each on average; Sb4's p orbital along the axis of Vzz holds 1.22 electrons, and the two across it 1.03 each on average. These counts move charge from anions to cations, so they compare only between sites with like neighbours, and to about 0.03 electron. In our tests such counts followed large changes of a gradient, but not always those of about 10%.", "At Cr and Ru, a coarser mesh of k-points may change the gradient by up to a quarter, or by 0.04 × 10²¹ V/m² where it is small.", "Where the asymmetry is near 1, Vzz's sign and axis say little."]}, "run_times": {"this_property": ["r²SCAN+rVV10 single point with electric field gradients, 2 runs (16 atoms, spin-polarised): 53 s (6×6×6 k-mesh) and 3.0 min (500 k-points) on 16 vCPUs.", "r²SCAN+rVV10 single point (16 atoms, 256 k-points, spin-polarised): 2.5 min on 16 vCPUs (Intel Xeon).", "Together these used 1.7 vCPU-hours."]}}